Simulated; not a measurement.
{"formula": "MnV3(PO4)4", "space_group": "Pm", "property": "electronic permittivity and Born charges", "method": {"name": "HSE06 perturbation theory, with the ions held, on the structure from r²SCAN+U (U = 1.7 eV on Mn and 1 eV on V), in its magnetic order", "program": "dft", "known_error": "In our tests of HSE06 on 15 magnetic insulators, beside four in which it gave no value or didn't finish, the electronic permittivity was typically 6% from the measured one, and no crystal's mean error was much over 10%, except in two compounds of Eu, whose values were 20 and 51% too high."}, "notes": ["The indices and the reflectance, at normal incidence, hold well below the gap and above the vibrations, and the polarisability is by Clausius and Mossotti's relation. A single permittivity is a mean over directions, and the single index and the reflectance follow from the mean electronic permittivity. The principal indices are listed lowest first, and the birefringence is their spread.", "Tensors have x along a and y in the plane of a and b, and a Born tensor is that of the atom at its site's listed position, with a row for each direction of the field. An element's sites are numbered in the structure's order.", "The structure's stability wasn't tested in HSE06.", "The remaining notes are on the crystal's structure and ground state.", "In our tests on oxides, the gap in r²SCAN with a U missed measured ones by 0.5 eV on average, and was about as often too wide as too narrow.", "r²SCAN+U can choose the wrong magnetic order, or give one to a crystal that really has none."], "caution": "Some of these results are doubtful; see the notes after them.", "structure": {"cell": {"a": 4.837, "b": 5.797, "c": 9.898, "beta": 90.77}, "sites": [["Mn", "1a", 0.0215, 0, -0.0006], ["V", "1a", 0.4383, 0, 0.5063], ["V", "1b", 0.5278, 0.5, 0.0552], ["V", "1b", 0.9392, 0.5, 0.5426], ["P", "1a", 0.5453, 0, 0.1873], ["P", "1a", 0.8716, 0, 0.6788], ["P", "1b", 0.0928, 0.5, 0.8735], ["P", "1b", 0.3668, 0.5, 0.3675], ["O", "1a", 0.178, 0, 0.6502], ["O", "1a", 0.2375, 0, 0.1711], ["O", "1a", 0.6307, 0, 0.3347], ["O", "1a", 0.811, 0, 0.8265], ["O", "1b", 0.1189, 0.5, 0.7213], ["O", "1b", 0.3002, 0.5, 0.2166], ["O", "1b", 0.6751, 0.5, 0.3937], ["O", "1b", 0.7877, 0.5, 0.9091], ["O", "2c", 0.2548, 0.2996, 0.9445], ["O", "2c", 0.2206, 0.2949, 0.4413], ["O", "2c", 0.6835, 0.211, 0.1122], ["O", "2c", 0.7229, 0.2058, 0.6031]], "relaxed_in": "r²SCAN+U (U = 1.7 eV on Mn and 1 eV on V)", "starting_structure": "a calculated one from the Materials Project"}, "values": {"electronic_permittivity": 4.02, "refractive_index": 2.0, "principal_refractive_indices": [1.93, 1.975, 2.104], "birefringence": 0.175, "reflectance_below_the_gap": 0.112, "electronic_polarisability_Å3_per_formula_unit": 33.2, "electronic_permittivity_tensor": [[3.9, 0, -0.03], [0, 4.43, 0], [-0.03, 0, 3.73]], "born_charges_e": [{"site": "Mn", "mean": 2.41, "tensor": [[2.31, 0, 0.26], [0, 2.43, 0], [0.35, 0, 2.5]]}, {"site": "V1", "mean": 3.52, "tensor": [[3.69, 0, -0.18], [0, 3.2, 0], [-0.47, 0, 3.69]]}, {"site": "V2", "mean": 5.01, "tensor": [[4.63, 0, -0.43], [0, 5.69, 0], [-0.88, 0, 4.71]]}, {"site": "V3", "mean": 3.76, "tensor": [[3.73, 0, 0.21], [0, 3.34, 0], [0.42, 0, 4.22]]}, {"site": "P1", "mean": 4.37, "tensor": [[2.84, 0, 0.13], [0, 5.97, 0], [-0.04, 0, 4.32]]}, {"site": "P2", "mean": 3.88, "tensor": [[3.97, 0, 0.24], [0, 3.1, 0], [-0.44, 0, 4.59]]}, {"site": "P3", "mean": 4.14, "tensor": [[4.8, 0, 0.61], [0, 2.46, 0], [-0.36, 0, 5.15]]}, {"site": "P4", "mean": 3.92, "tensor": [[3.71, 0, -0.78], [0, 3.08, 0], [0.62, 0, 4.97]]}, {"site": "O1", "mean": -1.92, "tensor": [[-2.91, 0, 1.08], [0, -0.96, 0], [1.1, 0, -1.88]]}, {"site": "O2", "mean": -1.55, "tensor": [[-1.96, 0, -0.59], [0, -1.36, 0], [-0.38, 0, -1.33]]}, {"site": "O3", "mean": -1.9, "tensor": [[-1.05, 0, 0.07], [0, -1.32, 0], [0.31, 0, -3.32]]}, {"site": "O4", "mean": -1.85, "tensor": [[-1.17, 0, -0.03], [0, -1.1, 0], [-0.1, 0, -3.27]]}, {"site": "O5", "mean": -2.1, "tensor": [[-1.26, 0, -0.4], [0, -0.96, 0], [-0.47, 0, -4.07]]}, {"site": "O6", "mean": -2.03, "tensor": [[-1.27, 0, 0.88], [0, -0.93, 0], [0.41, 0, -3.91]]}, {"site": "O7", "mean": -1.87, "tensor": [[-2.71, 0, -0.97], [0, -0.94, 0], [-1.13, 0, -1.97]]}, {"site": "O8", "mean": -2.06, "tensor": [[-3.36, 0, 1.3], [0, -0.77, 0], [1.59, 0, -2.06]]}, {"site": "O9", "mean": -1.76, "tensor": [[-2.02, -0.03, -0.82], [-0.28, -1.67, 0.01], [-0.54, 0.12, -1.6]]}, {"site": "O10", "mean": -1.87, "tensor": [[-1.82, 0.27, 0.6], [0.29, -2.17, 0.34], [0.45, 0.27, -1.62]]}, {"site": "O11", "mean": -2.33, "tensor": [[-1.32, 0.44, 0.05], [0.24, -4.31, 1.3], [0.26, 0.84, -1.36]]}, {"site": "O12", "mean": -1.9, "tensor": [[-1.83, -0.33, -0.51], [-0.35, -2.31, 0.36], [-0.43, 0.26, -1.58]]}]}, "ground_state": {"method": "r²SCAN+U", "program": "dft", "energy_above_hull_meV_per_atom": 44, "magnetic_order": "ferromagnetic"}, "notes_on_the_results": {"notes": ["Where the gap without exact exchange is narrow or closed, as it is here, HSE06's electronic permittivity can be far off."]}, "run_times": {"this_property": ["HSE06 single point (24 atoms, 36 k-points, spin-polarised): 9.6 min on 16 vCPUs (Intel Xeon).", "HSE06 DFPT permittivity and Born charges with their ground state (24 atoms, 36 k-points, further k-points of its own for the field's response, spin-polarised): 5.7 min on 32 vCPUs (AMD EPYC).", "Together these used 5.6 vCPU-hours."]}}